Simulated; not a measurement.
{"formula": "Sn(IO3)4", "space_group": "P-1", "property": "point defect", "of": {"defect": "Sn vacancy"}, "method": {"name": "r²SCAN+rVV10 supercell at one k-point, searched from several starting structures in PBEsol, corrected for its size, and set against HSE06's band edges", "program": "VASP 6.6.1, with our DFT code for the band edges and the permittivity, and pydefect 0.10.1 for the correction"}, "notes": ["Charges from +4 to −4 were calculated, in a supercell of 68 atoms whose images lie 10.3 Å apart. There, at one mean-value k-point, away from Γ, VASP relaxed 72 defect structures with PBEsol, and then, with r²SCAN+rVV10, the best at each charge that the defect held. A relaxation stops, often at its first step in the second functional, once it is predicted to gain under 4 meV more in the first or 8 meV in the second, and that gain is counted. One that runs out of steps may have up to 50 meV left. The size correction (after Kumagai and Oba) uses a static permittivity of 8.3 to 13.5 by axis.", "Each charge's spin was chosen at a k-point that splits degenerate levels, and in PBEsol unless another came close there, so a higher one may be the true one. Only the nearest neighbours are listed, so longer bonds may be left out.", "The remaining notes are on the crystal's structure and ground state.", "The gap in r²SCAN+rVV10 is typically 20 to 30% too narrow, by our tests."], "caution": "Some of these results are doubtful; see the notes after them.", "values": {"stable_charges": null, "transition_levels": null, "formation_energy_with_fermi_level_at_valence_band_top_eV": null, "formation_energy_with_fermi_level_in_mid_gap_eV": null}, "structure": {"cell": {"a": 5.054, "b": 6.196, "c": 8.338, "alpha": 88.43, "beta": 88.81, "gamma": 89.26}, "sites": [["Sn", "1a", 0, 0, 0], ["I", "2i", 0.0142, 0.2946, 0.6544], ["I", "2i", 0.4969, 0.2293, 0.2598], ["O", "2i", 0.1435, 0.2515, 0.8605], ["O", "2i", 0.1585, 0.563, 0.6209], ["O", "2i", 0.2143, 0.0563, 0.2], ["O", "2i", 0.2672, 0.1377, 0.5533], ["O", "2i", 0.3057, 0.7996, 0.9261], ["O", "2i", 0.3479, 0.4818, 0.2094]], "relaxed_in": "r²SCAN+rVV10", "starting_structure": "a measured one from the Crystallography Open Database"}, "ground_state": {"method": "r²SCAN+rVV10", "program": "our DFT code", "energy_above_hull_meV_per_atom": 4, "magnetic_order": "none"}, "notes_on_the_results": {"notes": ["The band edges are HSE06's, by our DFT code, 4.2 eV apart. Aligned by the mean electrostatic potential, HSE06's valence-band top lies 0.60 eV below r²SCAN+rVV10's, and its conduction-band bottom 0.29 eV above r²SCAN+rVV10's, whose gap is 3.32 eV with the supercell's settings. These values leave out spin–orbit coupling, which narrows the ground state's gap by 0.04 eV. Unless it is said below, a deep level stays put while those edges move, so its depth changes by that edge's shift.", "The defect's levels aren't settled, since at a charge of +4 the whole cell rearranged. Started from the same rearrangement, the perfect supercell gains nothing that matters in PBEsol, so the rearrangement is the defect's own, and reaches too far for this cell.", "The study goes on without counting those runs of the defect, so none of the numbers below is settled. That leaves no calculated state at a charge of +4, though one there may be stable. It may lie far lower, so any formation energy below may be far too high, and any charge beyond those that were calculated is a guess. As the Fermi level rises through the gap, the defect's charge goes from +3 to 0, then −1, then −3, then −4. (+3/0) lies 0.99 eV above the valence-band top and 3.22 eV below the conduction-band bottom. It takes more than one electron at once (negative U), and there the charge +2 lies 0.49 eV higher and +1 lies 0.57 eV higher. (0/−1) lies 2.23 eV above the valence-band top and 1.98 eV below the conduction-band bottom. (−1/−3) lies 2.32 eV above the valence-band top and 1.89 eV below the conduction-band bottom. It takes more than one electron at once (negative U), and there the charge −2 lies 0.38 eV higher. (−3/−4) lies 2.41 eV above the valence-band top and 1.80 eV below the conduction-band bottom: its hole traps itself on a single O (one with 1 I neighbour). That comes from the closed shell's own orbital, counted from the band edge, which avoids the self-interaction that spreads such a carrier. This level moves with that edge, so HSE06's shift is no part of its depth.", "At a charge of −4, its 6 nearest O (at first 2.05 Å away) move about 0.15 Å outwards. At a charge of −1, with one unpaired electron and 84% of the atoms' spin on two O, one O atom nearby moves 1.8 Å, and then has 1 O at 1.27 Å. At a charge of 0, with two unpaired electrons and 98% of the atoms' spin on two O, one O atom nearby moves 1.0 Å, and then has 1 O at 1.22 Å, while 3 other O atoms move 0.5 to 1.0 Å. At a charge of +3, with one unpaired electron and 87% of the atoms' spin on four O, one O atom nearby moves 2.4 Å, and then has 1 O at 1.23 Å, while one other O atom moves 2.3 Å, and 4 atoms have between them formed 2 O–O bonds of 1.23 Å. At a charge of −3 the defect has the trapped hole. 70% of its orbital is on one O, with 15% on another O nearby. The first O's bond to I, of 1.75 Å, lengthens by 0.09 Å. Another bond of 2.34 Å, between one I and one O, lengthens by 0.19 Å. Farther out, two O at 3.10 to 4.08 Å move most, by 0.80 to 0.96 Å.", "Formation energy, not settled: 2.71 eV with the Fermi level in mid-gap (−0.26 eV at the valence-band top and −4.85 eV at the conduction-band bottom), with a chemical potential, counted from the element at 0 K, of −5.86 eV for Sn, in equilibrium with solid I₂O₅ from the Materials Project and solid SnO₂ from the Materials Project. By these energies the crystal can't form from I₂ and O₂ at 1000 K and 1 bar (−1.06 eV for I and −1.10 eV for O), so, of the growths that its competing phases allow, the one that needs the least of those gases is taken, whether or not it is the best. Where the energy is below zero, the defect would form until it had moved the Fermi level. These energies put the crystal 4 meV per atom above its competing phases of other formulas, which is within the functional's error, so it is taken as level with them, which narrows the chemical potentials' range or fixes them.", "At a charge of −1 the defect can capture a hole from the valence-band top, which frees 2.23 eV. Its luminescence isn't settled, since its levels aren't, so these numbers are only for information. The atoms then move, by 10.0 amu^½ Å in mass-weighted distance, and give 1.28 eV to phonons, so the emission peaks at 0.94 eV. Of that relaxation, 0.21 eV is the correction for the cell's size, mostly for the ions' polarisation beyond it. The motion and its forces are only those within the cell. By the forces that set off that motion, the phonons' mean energy is 33 meV, and so the Huang–Rhys factor is 39. That makes the band 0.49 eV wide at half its height in the cold, and 0.65 eV at 300 K. The two states' parabolas cross 0.17 eV up, which is the classical barrier to capture without light. Any error in HSE06's gap passes into these energies.", "At a charge of +4, +2 and −2 at least one starting structure didn't settle, or rearranged the whole cell, and is left out. At a charge of −2 or above, the vacancy's holes can bond the anions around it in many ways. So further starting structures brought those anions together, or moved one towards the empty site. The most promising new structures, if any, were also relaxed in r²SCAN+rVV10, and count where it finds them clearly lower. A still lower one isn't ruled out.", "These further numbers aren't settled. A state at a charge of +4 isn't counted, since the whole cell rearranged. If it is counted, then by r²SCAN+rVV10's own states, at +4, +3, +2, +1, 0, −1, −2, −3 and −4, without the trapped one, the uncounted state at a charge of +4 misses being stable by 0.37 eV."], "on_the_method": {"known_error": "This sort of defect wasn't checked systematically, but donors' levels deeper than 0.1 eV were 0.4 eV from measured ones on average, and anion vacancies' 0.6 eV; formation energies were 0.5 eV off for Schottky and Frenkel pairs, nearly all in halides, and a like calculation of neutral oxygen vacancies was 0.8 eV off."}}, "run_times": {"this_property": ["Our DFT code, r²SCAN single point (17 atoms, 36 k-points): 15 s on 4 vCPUs (AMD EPYC).", "Our DFT code, r²SCAN single point (17 atoms, 144 k-points): 12 s on 16 vCPUs (AMD EPYC).", "Our DFT code, r²SCAN single point with band energies, 3 runs (17 atoms, 36 k-points): from 8 s (bands at 30 k-points) to 17 s (bands at 131 k-points) on 16 vCPUs (AMD EPYC), summing to 35 s.", "Our DFT code, HSE06 single point with band energies (17 atoms, 24 k-points, bands at 5 k-points): 77 s on 16 vCPUs (AMD EPYC).", "Our DFT code, r²SCAN single point with band energies (17 atoms, 72 k-points, bands at 4 k-points): 8 s on 16 vCPUs (AMD EPYC).", "Our DFT code, r²SCAN DFPT Γ-point phonons, permittivity and Born charges with their ground state (17 atoms, 36 k-points, further k-points of its own for the field's response): 36 s on 16 vCPUs (AMD EPYC).", "pydefect, finite-size charge corrections, 76 runs: 2 to 5 s each on 4 vCPUs, summing to 3.5 min.", "Its runs, timed or not, include those on the perfect crystal, and any on an element, but not those behind its hull of competing phases."]}}